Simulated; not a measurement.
{"formula": "Na2ZnGe2Se6", "space_group": "I4/mcm", "property": "relaxed structure and ground state", "method": {"name": "LDA", "program": "dft", "in_general": "The crystal is relaxed with density functional theory in a plane-wave PAW code, using LDA, the local density approximation, with spin. DFT starts from a learned potential's guess (PET-MAD or PET-OMat) where that lies near the starting structure, and from the starting structure too where the guess goes far. A few collinear magnetic orders are tried wherever a moment survives, and the relaxation keeps the starting symmetry unless such an order lowers it. All this is at 0 K, for perfectly ordered crystals, without zero-point energy, spin–orbit coupling, a Hubbard U or long-range dispersion forces.", "caveats": ["Its PAW files were made for PBE, and in tests two programs' LDA formation energies typically differed by 0.01 eV per atom, and by 0.02 in oxides."]}, "structure": {"cell": {"a": 7.566, "c": 18.381}, "sites": [["Na", "8f", 0, 0, 0.1143], ["Zn", "4b", 0, 0.5, 0.25], ["Ge", "8g", 0, 0.5, 0.0861], ["Se", "8h", 0.1687, 0.6687, 0], ["Se", "16l", 0.1733, 0.6733, 0.3367]], "relaxed_in": "LDA", "starting_structure": "a measured one from the Crystallography Open Database", "before_relaxation": {"space_group": "I4/mcm", "cell": {"a": 7.757, "c": 18.734}, "sites": [["Na", "8f", 0, 0, 0.1171], ["Zn", "4b", 0, 0.5, 0.25], ["Ge", "8g", 0, 0.5, 0.0853], ["Se", "8h", 0.1623, 0.6623, 0], ["Se", "16l", 0.1683, 0.6683, 0.3386]]}}, "values": {"volume_Å3_per_atom": 23.91, "density_g_per_cm3": 4.61, "formation_energy_eV_per_atom": -0.583, "band_gap_eV": 1.05, "least_direct_gap_eV": 1.17, "magnetic_order": "none"}, "measured": ["Measured at an unlisted temperature: a = 7.757 Å and c = 18.734 Å (Zhou et al., Dalton Transactions, 2016; COD 7038847). The relaxed volume is 6.7% smaller. In the measured cell, the relaxed fractional coordinates put every atom within 0.07 Å of its measured place."], "notes_on_the_results": {"notes": ["Relaxed Na₂ZnGe₂Se₆: space group I4/mcm, 22 atoms in the primitive cell, 23.91 Å³ per atom, 4.61 g/cm³", "Neighbours: Na has 8 Se (4 at 2.94 and 4 at 3.51 Å). Zn has 4 Se at 2.45 Å [ZnSe₄ tetrahedron, angles 99 to 115°]. Ge has 4 Se (2 at 2.33 and 2 at 2.40 Å) [GeSe₄ tetrahedron, angles 98 to 114°]. Se1 has 2 Ge at 2.40 Å (82° apart) and 4 Na at 3.51 Å. Se2 has 1 Ge at 2.33 Å, 1 Zn at 2.45 Å (Ge–Se–Zn 78°) and 2 Na at 2.94 Å. The shortest Zn–Ge distance is 3.01 Å, Ge–Ge 3.17 Å and Na–Ge 3.82 Å.", "Formation energy: −0.583 eV per atom, from bcc Na (space group Im-3m), hcp Zn (space group P6_3/mmc), Ge (space group Fd-3m) and trigonal Se (space group P3_121).", "Magnetism: no moments survive from a start with parallel spins.", "Band gap (LDA): 1.05 eV, indirect, from a point near k = (0.24, 0.24, 0) to the zone-boundary point k = (0, 0, 1). The least direct gap is 1.17 eV, at the zone-boundary point k = (0, 0, 1). Here k is in the reciprocal axes of the conventional cell."]}, "run_times": {"this_calculation": ["LDA single point, 2 runs (22 atoms): 19 s (3×3×3 k-mesh, spin-polarised) and 19 s (75 k-points) on 4 vCPUs (AMD EPYC).", "LDA relaxation (22 atoms, 3×3×3 k-mesh, 7 steps): 29 s on 4 vCPUs (AMD EPYC).", "LDA single point with band energies (22 atoms, 3×3×3 k-mesh, bands at 41 k-points): 13 s on 16 vCPUs (Intel Xeon).", "LDA single point with band energies (22 atoms, 3×3×3 k-mesh, bands at 17 k-points): 24 s on 4 vCPUs (AMD EPYC).", "Together these used 9.5 vCPU-minutes."]}}